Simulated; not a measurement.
{"formula": "Ca2P2S6", "space_group": "P2_1/c", "property": "lattice thermal conductivity", "of": {"temperature_K": 600}, "method": {"name": "the phonons' Boltzmann equation with three-phonon, four-phonon and isotope scattering, and wave-like tunnelling between branches, on forces from r²SCAN", "program": "The DFT code, phono3py 4.13 and FourPhonon 1.3, with our own scripts for the force constants", "known_error": "In our test of r²SCAN near 300 K on 7 crystals with such strongly damped phonons, it was typically a factor of 1.4 from the measured value, and mostly too low."}, "notes": ["The crystal is taken as perfectly ordered, and any mixing of its elements on one kind of site, as in a solid solution, would usually lower the conductivity, and greatly if their masses differ widely.", "The conductivity is a mean over directions, for the perfect lattice as it is at 0 K, whether or not that survives to this temperature.", "The force constants were fitted to the forces in 70 randomly displaced supercells, with Born charges found by perturbation theory with r²SCAN.", "The strongest bonds set the cubic forces' share, which says little of a loosely held atom.", "The carriers' medians are weighted by the heat that each mode carries, and that of the free path needn't be the product of the other two. These medians follow whichever modes still carry the heat, so more scattering can raise them.", "Branches are counted from the lowest at each wavevector.", "The phonons' mesh has 315 wavevectors, and a listed mode's share of the heat is that of all its equivalent wavevectors together. The modes nearest Γ also stand for the longer waves that the mesh misses, so their shares, and those of the lowest frequencies, depend on the mesh. The four-phonon rates are sampled at random, so the lifetime and share of a mode that is scattered mostly that way can be far off.", "Tunnelling between branches is in the conductivity, and is left out of the shares of the heat and of the medians.", "The grains' walls are taken to scatter every phonon. The values by axis within one grain have the bulk crystal's tunnelling.", "An element's sites are numbered in the order in which the structure lists them.", "Wavevectors q are in the reciprocal axes of the conventional cell.", "The remaining notes are on the crystal's structure and ground state.", "The gap in r²SCAN is typically 20 to 30% too narrow, by our tests."], "caution": "Some of these results are doubtful; see the notes after them.", "structure": {"cell": {"a": 6.575, "b": 7.316, "c": 11.135, "beta": 124.07}, "sites": [["Ca", "4e", 0.2134, 0.1193, 0.2525], ["P", "4e", 0.1351, 0.6087, 0.0659], ["S", "4e", 0.0797, 0.1937, 0.9324], ["S", "4e", 0.2748, 0.6933, 0.9531], ["S", "4e", 0.3832, 0.0067, 0.7592]], "relaxed_in": "r²SCAN", "starting_structure": "a calculated one from the Materials Project"}, "values": {"conductivity_W_per_m_K": 0.77, "conductivity_by_axis_W_per_m_K": {"a": 0.8, "b": 0.82, "c": 0.75}, "principal_conductivities_W_per_m_K": [0.66, 0.81, 0.82], "isotopically_pure_conductivity_W_per_m_K": 0.77, "conductivity_in_100_nm_grains_W_per_m_K": 0.7, "conductivity_by_axis_within_one_100_nm_grain_W_per_m_K": {"a": 0.74, "b": 0.74, "c": 0.7}, "frequency_below_which_heat_is_carried_in_100_nm_grains_cm-1": {"50%": 48, "90%": 140}, "percent_of_heat_by_the_lowest_three_branches_in_100_nm_grains": 73, "lattice_thermal_diffusivity_mm2_per_s": 0.43, "isochoric_heat_capacity_MJ_per_m3_K": 1.79, "heat_carriers": {"median_free_path_nm": 7.4, "median_speed_km_per_s": 2.7, "median_lifetime_ps": 2.6, "percent_of_heat_capacity_that_carries_half_the_heat": 0.55}, "frequency_below_which_heat_is_carried_cm-1": {"50%": 44, "90%": 131}, "percent_of_heat_by_frequency_cm-1": {"0 to 20": 7, "20 to 40": 38, "40 to 60": 23, "60 to 80": 13, "80 to 100": 4, "100 to 120": 3, "120 to 140": 3, "140 to 160": 2, "160 to 180": 1, "180 to 200": 1, "over 200": 5}, "percent_of_heat_by_branch": {"1": 26, "2": 24, "3": 27, "4": 3, "5": 2, "6": 1, "7 to 60": 17}, "modes_that_carry_the_most_heat": [{"branch": 3, "at": "q = (0, 1/7, 0)", "equivalent_wavevectors": 2, "frequency_cm-1": 32, "speed_km_per_s": 4.7, "lifetime_ps": 11, "percent_of_heat": 5.4}, {"branch": 3, "at": "q = (1/9, 0, −1/5)", "equivalent_wavevectors": 2, "frequency_cm-1": 32, "speed_km_per_s": 4.7, "lifetime_ps": 6.1, "percent_of_heat": 2.9}, {"branch": 1, "at": "q = (0, 1/7, 0)", "equivalent_wavevectors": 2, "frequency_cm-1": 19, "speed_km_per_s": 2.9, "lifetime_ps": 13, "percent_of_heat": 2.6}, {"branch": 1, "at": "q = (1/9, 0, −1/5)", "equivalent_wavevectors": 2, "frequency_cm-1": 18, "speed_km_per_s": 2.8, "lifetime_ps": 15, "percent_of_heat": 2.4}, {"branch": 2, "at": "q = (1/9, 0, 0)", "equivalent_wavevectors": 2, "frequency_cm-1": 21, "speed_km_per_s": 3.0, "lifetime_ps": 12, "percent_of_heat": 2.4}, {"branch": 3, "at": "q = (1/9, 1/7, 0)", "equivalent_wavevectors": 4, "frequency_cm-1": 48, "speed_km_per_s": 4.7, "lifetime_ps": 2.6, "percent_of_heat": 2.2}, {"branch": 3, "at": "q = (1/9, 1/7, −1/5)", "equivalent_wavevectors": 4, "frequency_cm-1": 47, "speed_km_per_s": 4.6, "lifetime_ps": 2.6, "percent_of_heat": 2.1}, {"branch": 2, "at": "q = (1/9, 1/7, −1/5)", "equivalent_wavevectors": 4, "frequency_cm-1": 27, "speed_km_per_s": 3.0, "lifetime_ps": 6.2, "percent_of_heat": 2.0}], "heat_capacity_weighted_anharmonic_linewidth_percent_of_frequency": 6.2, "that_linewidth_without_four_phonon_scattering_percent": 4.1, "cubic_forces_at_classical_thermal_displacements_percent_of_harmonic": 23, "four_phonon_percent_of_heat_carrying_phonons_scattering": 22, "tunnelling_percent_of_conductivity": 36}, "ground_state": {"method": "r²SCAN", "program": "dft", "energy_above_hull_meV_per_atom": 0, "magnetic_order": "none"}, "notes_on_the_results": {"notes": ["The direction of the lowest principal value lies 16° from the normal to a and b.", "The conductivity would be 22% higher without four-phonon scattering, and unchanged in the relaxation-time approximation.", "Our own correction for the longest sound waves, which phono3py's mesh samples poorly, gives 11% of the conductivity.", "Tunnelling isn't calculated again for the mean values without four-phonon scattering, with one isotope of each element and in grains, but is held at 0.28 W/(m K).", "By the fitted force constants, the lowest optical mode at Γ is 70 cm⁻¹, with 58% of its kinetic energy on S (28% on S2 and 27% on S1), 30% on Ca and 12% on P; and the lowest mode of the waves that double the cell, at q = (0, 0, 1/2), is 48 cm⁻¹, moving the atoms mostly along a, with 55% of its kinetic energy on S (20% on S1 and 19% on S2), 28% on Ca and 16% on P.", "At 600 K its phonons are strongly damped. Heat then also shifts their frequencies, which is left out, and can change the value by a third or more.", "A separate calculation of its harmonic spectrum, by frozen waves, found no imaginary mode at its own wavevectors."]}, "run_times": {"this_property": ["Drawing of randomly displaced supercells: 2 s on 4 vCPUs (AMD EPYC).", "r²SCAN single point, 74 runs: from 8 s (60 atoms, 6 k-points) to 46 s (100 atoms, 12 k-points) on 16 vCPUs (AMD EPYC), summing to 23 min.", "r²SCAN DFPT permittivity and Born charges with their ground state (20 atoms, 24 k-points, further k-points of its own for the field's response): 18 s on 16 vCPUs (AMD EPYC).", "phono3py and FourPhonon, phonon Boltzmann transport with three-phonon scattering and randomly sampled four-phonon processes, after a fit of force constants to given forces (20 atoms, 315 three-phonon q-points): 5.5 min on 16 vCPUs (AMD EPYC).", "Together these used 7.6 vCPU-hours."]}}